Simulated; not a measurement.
{"formula": "AgCuS", "space_group": "Pnma", "property": "spontaneous polarisation and its reversal", "method": {"name": "the symmetry of the structure as r²SCAN relaxed it, within 0.03 Å", "program": "dft", "known_error": "A shallow polar well can be lost in this method, as that of SbSI, a real ferroelectric, was in our tests."}, "notes": ["The remaining notes are on the crystal's structure and ground state.", "A measured crystal that otherwise matches it is reported with a distortion to a lower symmetry, which the calculated one lacks.", "r²SCAN puts Cu's and Ag's filled d levels too high, so such a compound's gap is typically 0.6 to 1.1 eV too narrow, and can close."], "structure": {"cell": {"a": 8.156, "b": 3.98, "c": 6.577}, "sites": [["Ag", "4c", 0.0127, 0.25, 0.1787], ["Cu", "4c", 0.24, 0.25, 0.8015], ["S", "4c", 0.2268, 0.25, 0.4519]], "relaxed_in": "r²SCAN", "starting_structure": "a measured one from the Crystallography Open Database"}, "values": {"spontaneous_polarisation_μC_per_cm2": 0}, "ground_state": {"method": "r²SCAN", "program": "dft", "energy_above_hull_meV_per_atom": 17, "magnetic_order": "none"}, "notes_on_the_results": {"notes": ["The polar starting structure relaxes into one that isn't polar, and so has nothing to reverse.", "The remaining notes are on the crystal's structure and ground state.", "The crystal's relaxation began in space group Pmc2_1 with 12 atoms in the primitive cell, and ended within 0.03 Å of the higher symmetry of space group Pnma."]}}